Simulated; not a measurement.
{"film": "amorphous SnO₂", "defect": "a proton", "series": "Protons in whole cells of amorphous oxides, from film to film", "method": "Plane-wave PAW DFT in our DFT code, at the one k-point (¼, ¼, ¼) and at the film's own fixed lattice. r²SCAN found the structures, with the middle of a smooth cutoff at 330 eV in the searches and then at 540 eV. HSE06, DD-PBE0 and HISS are single points at those structures, at 510 eV. DD-PBE0 has 1/ε∞ = 0.259 of exact exchange, by the film's calculated ε∞, and HISS is a double range-separated hybrid. An even number of electrons was relaxed without spin, and then tested for a lower magnetic state in r²SCAN, but not in the hybrids. \"HSE06, relaxed\" has each structure converged again in HSE06. The search alone was at the k-point (½, ½, ½). A site is named by the metals about its O in the perfect film. The proton was relaxed from three starts on every O, and from more on the lower ones, with no anneal of the film. The hydride was relaxed in holes throughout the cell, and again about the lowest. A minimum or a hop wasn't kept if its atoms that move over 0.5 Å are 20 or more, and form a chain across the cell, and so join their own images. A glass can relax for good when it's disturbed. So at low or limiting minima the defect was undone and the film relaxed, and any gain of over 0.05 eV was added back there, and at each minimum that is nearer to that film than to the first. That test can miss a gain, so a low site may still owe some of its depth to one. It can also find a gain that a form hadn't taken, which puts that form too high. At −1, H was also searched throughout the cell as a hydroxyl beside two electrons that metals trap, mostly by drawing two metals together as the O between them made way, or by making room for a lone pair on any Sn, Sb or Ge. That search was at (¼, ¼, ¼), and passed over any form whose undoing left the glass itself lower. Each such form has its own correction for images. It had no hops, so how fast it arises is unknown. Hops between those minima were then tried in rounds, the likeliest to carry the flow first, by nudged elastic bands or from guessed saddles, and each saddle was converged and relaxed down both sides. It gets the lesser of their gains, and lies no lower than either. A converged elastic band also joins its own ends, at its top, and a low one that failed to was run longer, with twice the images. A band can step over a narrow saddle or a gain, or pass through a minimum or a hop that spans the cell, and so may join its ends too low. The search paired only minima whose O lie within 3.5 Å in the perfect film, and tried at most two hops between two O. But the film can shift two O together, so a last stage also allowed pairs whose O lie further apart, and any hop that was guessed to be low. It tried those that were likely to lower the way across, in up to six rounds. The long-range barrier is the top of the lowest way that was found from a site to its own periodic image, over the cell's lowest site, without the zero-point energy. The diffusivity D is that of one defect in equilibrium on the whole periodic network, as the mean of three axes. The search aims at the lowest way in any direction, so D is often that of one channel, which repeats from cell to cell. Rates are from harmonic transition-state theory with quantum modes and no thermal expansion, times Skodje and Truhlar's tunnelling factor for a parabolic barrier. A prefactor is one saddle's rate divided by exp(−barrier/kT), so it includes the zero-point energy, which the barrier leaves out. Every method's rate has r²SCAN's prefactor, in which any other mode within 15 cm⁻¹ of zero counts as 15. The modes are the whole cell's, at the search's settings. A site's share of the time includes its vibrations' free energy, and a rate from the lowest site counts only for that site's share. Only the sites and saddles that matter most were converged at 540 eV, and have their own hybrids and modes. The rest keep the search's energies, moved as those moved on average, though a hybrid can reorder them by a few tenths of an eV. A step's free energy is never taken as lower than that of either end. Where unconverged minima more than halved D in that way, the weightiest were converged too. A missed hop would make D too low, and a missed deeper site too high. A real film also has rarer and deeper sites than one cell, and other defects that trap, so fewer defects should move more slowly there. A formation energy has the Fermi level at the same method's conduction edge, with the atoms at rest, counts O from ½O₂ and H from ½H₂, and has Kumagai and Oba's correction for a charge's images, as the mean over the cell's converged structures at that charge. The level is the Fermi level at which the lowest forms that were found at the two charges tie, wherever they lie in the cell. It's counted from that edge, so one in the gap is negative. D at the edge is for the Fermi level at the conduction edge, if the proton freely becomes the cell's lowest hydride or, where that was searched, its lowest hydroxyl beside two trapped electrons, which are assumed not to move. It counts H's own three modes in each. A hydride can in fact hop, which may raise it by several decades where the (+1/−1) level is in the gap, while a lower form at −1 would lower it. A metal counts as bonded to O and to H within 2.6 and 2.35 Å for Sn. A bond to O is broken or made if it passes that by 0.15 Å on both sides.", "film's_making": "The film is modelled by 6 cubic and periodic cells of 156 atoms, with no surface and no hydrogen of their own. They're fully oxidised (Sn at +4), so no cation dopes them, and they have no carriers. A learned potential cooled each from a melt, at 30 K/ps from 1,900 to 700 K, at no pressure. r²SCAN relaxed the cells to zero pressure, though a cube keeps a shear stress, mostly of 1 to 2 GPa, and aged them: it put a vacancy (neutral, and +2) or a proton at each O, or a hydride beside each metal atom, relaxed, undid that and relaxed again, and kept forms that were over 0.04 eV lower with no O–O or metal–metal bond. A wider search can still find lower ones. A sputtered or ALD film isn't made so, and its structure may differ.", "known_errors": "The following tests are of the same methods in amorphous In–Ga–Zn oxides, and not in this film. In six cells of different compositions, r²SCAN's search went on with more starts at every O and about 70% more hops, but within its limits on which minima it pairs. That moved the barrier by at most 0.04 eV (3%), and D at 300 °C by at most 0.4 of a decade. An anneal by a learned potential, of 32 ps at up to 900 K, then led to a deeper site in two, by 0.12 and 0.18 eV (9 and 15% of the barrier, and about a decade in D), or in all six, by up to 0.5, if changes that span the cell count. In 14 cells the lowest site and the two weightiest saddles were converged again in a cell eight times as large, in r²SCAN at the lower cutoff and with no new search. The heights of 27 saddles moved by 0.12 eV (root mean square; 9% of the mean barrier), and by up to 0.3, while 1 didn't converge. None of those cells was of lowered density. Some of a site's depth in a hybrid may be a gain of the film's that r²SCAN lacks. The remaining tests were of single hops in such films. At the full cutoff and with opposite finite differences, 12 hops' r²SCAN prefactors moved by 0.08 of a decade (root mean square; 20%), but the harmonic approximation itself wasn't tested. At the same structures, 31 r²SCAN barriers differed in VASP by 0.05 eV (root mean square; 6%). Against the RPA at the same structures, 36 barriers of defects with H were on average 12% lower in r²SCAN, and 7 to 8% in HSE06 and DD-PBE0, while HISS's scattered by 12%. For 24 of bare vacancies, the root mean square difference was 5% in HSE06 and DD-PBE0, 10% in r²SCAN and 14% in HISS.", "lab_check": "Nothing that this method gives for defects in this film has been checked against measurements. Against six measured amorphous oxides with Sn or Mg, HSE06's gaps were on average 31% too narrow, and HISS's and DD-PBE0's 12 and 15% off (root mean squares). What follows is of the same method in oxides of In, Ga and Zn alone. For H⁺ in crystalline In₂O₃, HSE06's diffusivity at 450 °C was 6 times the measured one, within our bar of 30 times, but its activation energy was 44% (0.21 eV) too high, which misses our bar of 25%. In amorphous InGaZnO₄, HSE06's diffusivity (a geometric mean of eight cells) was off from four measured ones by a factor of 12 (from the logarithms' root mean square), within the bar of 30, being about 12 times too low at 100 °C and 19 times too high at 400. Its activation energy was 54% (0.44 eV) over the slope through those four, which misses the bar of 25%, and the other methods' were 46 to 68% over. The search was widened after the first comparison, in which HSE06 had a factor of 14 and 61%. The four are from one study, by way of a later paper's figure, of films rich in H whose ratio we took to be 1:1:1, and don't lie on one line: deuterium's slope up to 200 °C is 0.89 eV, and H's from 300 °C is 1.29. In crystalline ZnO, where we set no bar as measured slopes disagree, HSE06's diffusivity at 300 °C was about 85 times two measured ones, which traps may lower. Models of films' anneals and transistors' drift that were built on like calculations have missed their tests against measurements.", "cell": {"name": "cell 2", "atoms": "Sn52 O104", "side_Å": 12.63, "film's_density_g/cm³": 6.41, "defects_per_cm³": "5e+20"}, "search": "462 relaxations and 362 tried hops (2 of them in the last stage) gave 240 minima and 299 saddles that were kept. Of those, 4 sites and 12 tops were converged at 540 eV and kept, which in r²SCAN at 300 °C have 98% of the defect's time and 83% of the resistance. The main ones are given.", "lowest_sites": [{"site": "O 89 (Sn2)", "hydrogen": [{"nearest_O_Å": 1.045, "next_O_Å": 1.4, "between_those_O_Å": 2.42, "nearest_O's_metals": "Sn at 2.03 Å (5 O), Sn at 2.03 Å (6 O)", "Bader_charge_e": 0.65}], "film's_change": {"furthest_move": "O by 0.47 Å", "bonds_broken": "1 Sn–O"}, "over_the_lowest_eV": {"r²SCAN": 0.0, "HSE06": 0.0, "DD-PBE0": 0.0, "HISS": 0.0, "HSE06, relaxed": 0.0}, "share_of_the_defect's_time_in_r²SCAN": {"100 °C": "89%", "400 °C": "59%"}}, {"site": "O 73 (Sn2)", "hydrogen": [{"nearest_O_Å": 0.979, "next_O_Å": 2.13, "between_those_O_Å": 3.09, "nearest_O's_metals": "Sn at 2.02 Å (5 O), Sn at 2.14 Å (6 O)", "Bader_charge_e": 0.63}], "film's_change": {"furthest_move": "O by 0.44 Å"}, "over_the_lowest_eV": {"r²SCAN": 0.07, "HSE06": 0.15, "DD-PBE0": 0.15, "HISS": 0.22, "HSE06, relaxed": 0.15}, "share_of_the_defect's_time_in_r²SCAN": {"100 °C": "10%", "400 °C": "29%"}}], "lowest_way_across_in_r²SCAN": {"steps": 13, "sites": "O 96 (Sn3), O 125 (Sn3), O 59 (Sn2), O 62 (Sn3), O 73 (Sn2), O 89 (Sn2), O 141 (Sn3), O 134 (Sn3), O 96 (Sn3)"}, "limiting_steps": [{"step": "the film rearranges about the defect", "top": "a saddle", "sites": ["Sn3"], "H_moves_Å": 0.41, "film's_change": {"furthest_move": "O by 1.42 Å", "move_over_0.5_Å": "6 O and 1 Sn", "bonds_broken": "3 Sn–O", "bonds_made": "3 Sn–O"}, "hydrogen": [{"nearest_O_Å": 0.981, "next_O_Å": 1.82, "between_those_O_Å": 2.5, "nearest_O's_metals": "Sn at 2.14 Å (6 O), Sn at 2.20 Å (6 O), Sn at 2.41 Å (6 O)", "Bader_charge_e": 0.62}], "atoms_within_3.5_Å_of_the_moving_H_xyz": "H 0.00 0.00 0.00; O 0.45 -0.87 0.08; O -1.33 0.32 -1.20; O -1.12 0.04 2.08; Sn -1.11 -1.77 -1.18; O 2.20 1.23 0.37; Sn 2.51 -0.52 -0.41; Sn 0.55 -0.90 2.49; O 0.00 -1.16 -2.84; Sn -2.05 2.18 -0.76; O -0.55 3.13 0.19; O 2.45 -1.14 1.76; Sn 1.40 2.98 0.09; O -2.66 -2.10 -0.03; Sn -1.06 0.59 -3.26", "imaginary_wavenumber_cm⁻¹": 71, "over_the_lowest_site_eV": {"r²SCAN": 1.44, "HSE06": 1.54, "DD-PBE0": 1.55, "HISS": 1.72, "HSE06, relaxed": 1.54}, "prefactor_from_r²SCAN's_lowest_site_THz": {"100 °C": 4.3, "200 °C": 5.3, "300 °C": 6.2, "400 °C": 7.0}, "share_of_the_network's_resistance_in_r²SCAN": {"100 °C": "61%", "400 °C": "28%"}}, {"step": "the proton turns on its O", "top": "a saddle", "sites": ["Sn3"], "H_moves_Å": 1.95, "film's_change": {"furthest_move": "O by 0.28 Å"}, "hydrogen": [{"nearest_O_Å": 0.959, "next_O_Å": 2.42, "between_those_O_Å": 3.16, "nearest_O's_metals": "Sn at 2.04 Å (6 O), Sn at 2.09 Å (6 O)", "Bader_charge_e": 0.6}], "atoms_within_3.5_Å_of_the_moving_H_xyz": "H 0.00 0.00 0.00; O -0.95 0.14 -0.07; O 1.93 1.43 -0.26; O 0.87 -1.39 1.81; Sn 2.17 0.00 1.21; Sn -1.80 0.70 -1.83; O 2.45 -1.03 -0.62; Sn -2.05 1.19 1.36; O -0.67 0.57 2.69; O -0.87 -0.82 -2.85; O 0.82 -3.08 -0.60; O -3.04 -1.03 -1.11; O -0.87 2.81 1.73; O -1.87 -2.55 1.44; O -2.92 1.87 -0.39", "imaginary_wavenumber_cm⁻¹": 567, "over_the_lowest_site_eV": {"r²SCAN": 1.57, "HSE06": 1.69, "DD-PBE0": 1.71, "HISS": 1.95, "HSE06, relaxed": 1.67}, "prefactor_from_r²SCAN's_lowest_site_THz": {"100 °C": 91.0, "200 °C": 90.0, "300 °C": 94.0, "400 °C": 100.0}, "share_of_the_network's_resistance_in_r²SCAN": {"100 °C": "15%", "400 °C": "17%"}, "sets_the_barrier_in": ["r²SCAN"]}, {"step": "the proton moves to another O", "top": "a saddle", "sites": ["Sn3", "Sn3"], "H_moves_Å": 1.32, "film's_change": {"furthest_move": "O by 0.43 Å"}, "hydrogen": [{"nearest_O_Å": 1.2, "next_O_Å": 1.27, "between_those_O_Å": 2.33, "nearest_O's_metals": "Sn at 1.97 Å (5 O), Sn at 2.03 Å (6 O)", "Bader_charge_e": 0.61}], "atoms_within_3.5_Å_of_the_moving_H_xyz": "H 0.00 0.00 0.00; O -1.18 0.15 -0.12; O 0.93 -0.81 -0.31; Sn -0.88 -1.63 -1.03; O 1.20 2.10 -0.63; O -0.77 -2.21 1.14; Sn 2.55 0.33 -0.74; O 1.12 1.37 2.05; Sn -1.96 1.93 -0.49; O 1.74 0.43 -2.61; O -1.61 2.29 1.51; O -1.24 1.75 -2.39; Sn 0.91 -0.12 3.20; O -1.83 -0.32 2.79; O 2.05 -1.70 2.12; O -0.42 -1.48 -3.09; O -2.77 -2.08 -0.45", "imaginary_wavenumber_cm⁻¹": 1133, "over_the_lowest_site_eV": {"r²SCAN": 1.57, "HSE06": 1.71, "DD-PBE0": 1.73, "HISS": 1.96, "HSE06, relaxed": 1.71}, "prefactor_from_r²SCAN's_lowest_site_THz": {"100 °C": 2700.0, "200 °C": 1100.0, "300 °C": 650.0, "400 °C": 480.0}, "share_of_the_network's_resistance_in_r²SCAN": {"100 °C": "8%", "400 °C": "10%"}}, {"step": "the proton turns on its O", "top": "a saddle", "sites": ["Sn3"], "H_moves_Å": 2.34, "film's_change": {"furthest_move": "O by 0.79 Å", "move_over_0.5_Å": "1 O", "bonds_made": "1 Sn–O"}, "hydrogen": [{"nearest_O_Å": 0.964, "next_O_Å": 2.15, "between_those_O_Å": 2.63, "nearest_O's_metals": "Sn at 2.05 Å (6 O), Sn at 2.08 Å (6 O)", "Bader_charge_e": 0.57}], "atoms_within_3.5_Å_of_the_moving_H_xyz": "H 0.00 0.00 0.00; O 0.90 0.32 -0.10; O 0.04 -1.98 0.84; O -2.15 0.13 0.34; Sn -1.10 -0.67 1.95; Sn 0.76 1.05 -2.04; O 0.47 -1.05 -2.25; Sn 1.49 1.82 1.17; O 0.33 0.72 2.52; O -1.07 1.70 -1.88; Sn -0.08 -2.64 -1.02; O 1.54 2.63 -0.81; O -2.07 -2.25 -1.57", "imaginary_wavenumber_cm⁻¹": 424, "over_the_lowest_site_eV": {"r²SCAN": 1.6, "HSE06": 1.63, "DD-PBE0": 1.64, "HISS": 1.77, "HSE06, relaxed": 1.62}, "prefactor_from_r²SCAN's_lowest_site_THz": {"100 °C": 5.9, "200 °C": 7.4, "300 °C": 8.8, "400 °C": 10.0}, "share_of_the_network's_resistance_in_r²SCAN": {"100 °C": "1%", "400 °C": "5%"}, "sets_the_barrier_in": ["HSE06", "DD-PBE0", "HISS", "HSE06, relaxed"]}], "long-range_barrier_eV": {"r²SCAN": 1.57, "HSE06": 1.63, "DD-PBE0": 1.64, "HISS": 1.77, "HSE06, relaxed": 1.62}, "its_range_across_methods": {"eV": 0.2, "percent_of_their_mean": 12}, "that_barrier_plus_the_lowest_site's_formation_energy_eV": {"r²SCAN": -0.45, "HSE06": -0.34, "DD-PBE0": 0.0, "HISS": 0.02, "HSE06, relaxed": -0.3}, "level_(+1/−1)_between_the_lowest_forms,_with_H⁻_alone_at_−1,_from_the_conduction_edge_eV": {"r²SCAN": 1.42, "HSE06": 1.32, "DD-PBE0": 0.98, "HISS": 0.97, "HSE06, relaxed": 1.28}, "that_level_with_the_lower_of_H⁻_and_a_hydroxyl_beside_two_trapped_electrons_eV": {"r²SCAN": 0.71, "HSE06": 0.62, "DD-PBE0": 0.28, "HISS": 0.37, "HSE06, relaxed": 0.57}, "methods_agree_on_that_one's_sign": true, "diffusivity": {"100 °C": {"log10_of_D_in_cm²/s": {"r²SCAN": -21.0, "HSE06": -22.4, "DD-PBE0": -22.5, "HISS": -24.9, "HSE06, relaxed": -22.3}, "range_in_decades": 3.9, "log10_of_D_at_the_edge": "the same", "proton's_over_deuteron's_in_r²SCAN": 1.1}, "200 °C": {"log10_of_D_in_cm²/s": {"r²SCAN": -16.8, "HSE06": -17.8, "DD-PBE0": -17.9, "HISS": -19.8, "HSE06, relaxed": -17.8}, "range_in_decades": 3.0, "log10_of_D_at_the_edge": "the same", "proton's_over_deuteron's_in_r²SCAN": 1.2}, "300 °C": {"log10_of_D_in_cm²/s": {"r²SCAN": -14.0, "HSE06": -14.9, "DD-PBE0": -14.9, "HISS": -16.5, "HSE06, relaxed": -14.8}, "range_in_decades": 2.4, "log10_of_D_at_the_edge": "the same", "proton's_over_deuteron's_in_r²SCAN": 1.2}, "400 °C": {"log10_of_D_in_cm²/s": {"r²SCAN": -12.1, "HSE06": -12.8, "DD-PBE0": -12.8, "HISS": -14.1, "HSE06, relaxed": -12.7}, "range_in_decades": 2.0, "log10_of_D_at_the_edge": "the same", "proton's_over_deuteron's_in_r²SCAN": 1.3}}, "Arrhenius_fit_of_D": {"activation_energy_eV": {"r²SCAN": 1.48, "HSE06": 1.61, "DD-PBE0": 1.61, "HISS": 1.79, "HSE06, relaxed": 1.6}, "log10_of_D0_in_cm²/s": {"r²SCAN": -1.0, "HSE06": -0.7, "DD-PBE0": -0.8, "HISS": -0.7, "HSE06, relaxed": -0.7}}, "notes": ["The defect was undone at 35 minima of charge +1, and the film gained under 0.05 eV at each.", "At 1 of these sites and saddles the modes failed, or didn't suit a minimum or a saddle, so the others' stand in.", "At 1 of the converged sites and tops the run in relaxed HSE06 failed or moved away, so the HSE06 single point stands in, plus the others' mean change on relaxing."], "run_times": ["rough r²SCAN relaxations of a search, in our DFT code, 41 runs (156 atoms): 38 to 282 s each on 4 vCPUs (AMD EPYC, Intel Xeon).", "rough r²SCAN searches for saddles, from guesses or nudged elastic bands, with their descents, in our DFT code, 361 runs (157 atoms): 119 to 5,368 s each on 4 vCPUs (AMD EPYC, Intel Xeon).", "r²SCAN relaxation and single point, in our DFT code, 4 runs (157 atoms): 227 to 376 s each on 8 vCPUs (Intel Xeon).", "single points in HSE06, DD-PBE0, HISS, with the search for lower states, in our DFT code, 5 runs (157 atoms): 658 to 985 s each on 16 vCPUs (AMD EPYC).", "HSE06 relaxation and single point, in our DFT code (157 atoms): 595 s on 16 vCPUs (AMD EPYC).", "the whole cell's rough r²SCAN force constants, by finite differences, in our DFT code, 16 runs (157 atoms): 107 to 154 s each on one H100.", "single points in HSE06, DD-PBE0, HISS, with the search for lower states, in our DFT code, 11 runs (157 atoms): 35 to 56 s each on one H100.", "HSE06 relaxation and single point, in our DFT code, 3 runs (157 atoms): 20 to 26 s each on one H100.", "r²SCAN saddle search and single point, in our DFT code, 12 runs (157 atoms): 176 to 1,346 s each on 8 vCPUs (AMD EPYC, Intel Xeon).", "HSE06 saddle search and single point, in our DFT code, 4 runs (157 atoms): 991 to 2,249 s each on 16 vCPUs (AMD EPYC, Intel Xeon).", "HSE06 saddle search and single point, in our DFT code, 7 runs (157 atoms): 26 to 40 s each on one H100.", "the molecule H₂ in each method, in our DFT code (2 atoms): 61 s on one H200."]}